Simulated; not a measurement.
{"formula": "SrBiO2I", "space_group": "Cmcm", "property": "refractive index and optical absorption", "method": {"name": "r²SCAN by independent particles, moved to HSE06's gap, without excitons, local fields, phonons or spin–orbit coupling", "program": "dft", "known_error": "In our tests on 54 crystals with direct gaps over 1.2 eV, it missed the refractive index measured below the gap by 3% on average, while Abbe numbers were about a quarter too high, and absorption near the edge was often only half the measured."}, "notes": ["If p, d or f levels of Bi and I form a band edge, spin–orbit coupling mixes them, which can brighten a weak or forbidden transition, though not one that parity forbids, and can shrink the spread between polarisations.", "The onsets share the error of HSE06's gap. In our tests on 56 compounds of Tl, Pb or Bi, HSE06 without spin–orbit coupling missed the measured gap by 0.5 eV on average, and was usually too wide.", "Coordinates of k are in the reciprocal axes of the conventional cell.", "The remaining notes are on the crystal's structure and ground state.", "With spin–orbit coupling a gap in r²SCAN is usually too narrow, so it needn't be nearer the real one than the gap without."], "caution": "Some of these results are doubtful; see the notes after them.", "structure": {"cell": {"a": 5.906, "b": 13.7, "c": 5.765}, "sites": [["Sr", "4c", 0, 0.093, 0.25], ["Bi", "4c", 0, 0.427, 0.25], ["O", "8e", 0.27, 0, 0], ["I", "4c", 0, 0.7558, 0.25]], "relaxed_in": "r²SCAN", "starting_structure": "a measured one from the Crystallography Open Database"}, "values": {"refractive_index_at_long_wavelengths": 2.13, "electronic_permittivity": 4.52, "refractive_index_at_589_nm": 2.2, "refractive_index_at_589_nm_by_polarisation": {"along a": 2.22, "along b": 2.13, "along c": 2.24}, "birefringence_at_long_wavelengths": 0.099, "birefringence_at_589_nm": 0.108, "abbe_number": 22, "onset_of_direct_absorption_at_1_per_μm_eV": 4.34, "onset_above_band_gap_eV": 0.48, "onset_of_direct_absorption_at_10_per_μm_eV": 4.84, "direct_absorption_at_589_nm_per_μm": 0, "efficiency_of_an_ideal_solar_cell_0.5_μm_thick_by_direct_absorption_percent": 0.0}, "ground_state": {"method": "r²SCAN", "program": "dft", "energy_above_hull_meV_per_atom": 0, "magnetic_order": "none"}, "notes_on_the_results": {"notes": ["Every transition is moved up by 0.51 eV, which makes the least direct gap 4.27 eV, as in HSE06. The band gap in HSE06 is 3.87 eV, and without phonons nothing is absorbed between the two.", "The transition across r²SCAN's least direct gap, at a point near k = (0.07, 1, 0), is weak: its Kane energy 2|p|²/m is 0.45 eV, as a mean over polarisations (0.00 along a, 1.3 along b and 0.00 along c). The first transition at that point whose mean Kane energy is 1 eV or more lies 0.60 eV higher.", "Some polarisation reaches 1 per μm at 4.28 eV, and at 4.66 eV all of them do, a spread of 0.38 eV. By axis, it is first reached at 4.47 eV along a, 4.28 eV along b and 4.66 eV along c.", "Up to 11 eV, the mean ε₂, smoothed, has peaks of 8.0 at 5.9 eV and 7.7 at 6.7 eV.", "Spin–orbit coupling, which is left out, narrows the least direct gap by 0.43 eV, and may move the onsets by as much.", "The remaining notes are on the crystal's structure and ground state.", "Without spin–orbit coupling, a wide gap in r²SCAN of an oxide of Bi is typically within about 10% of the measured edge of absorption."]}, "run_times": {"this_property": ["HSE06 single point with band energies (10 atoms, 36 k-points, bands at 5 k-points): 18 s on 16 vCPUs (AMD EPYC).", "r²SCAN single point with independent-particle optics, 2 runs (10 atoms, 80 k-points): 12 s (1 k-point for the optics, 33 empty bands) and 3.0 min (54 empty bands) on 4 vCPUs (AMD EPYC).", "Together these used 17 vCPU-minutes."]}}